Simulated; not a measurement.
{"formula": "Cu2In", "space_group": "Fd-3m", "property": "plasma frequency and Fermi velocity", "method": {"name": "r²SCAN", "program": "The DFT code and BoltzTraP2 26.3.1", "known_error": "In our tests on 28 metals, its plasma frequencies missed the measured ones by 13% in the median and were mostly too high, most of all in the magnets Fe and FeSn, at 1.7 and 2.6 times the measured."}, "notes": ["BoltzTraP2 interpolated the bands from 84 irreducible k-points. The sums over the Fermi surface are at 300 K, without spin–orbit coupling. The plasma frequency is Drude's, unscreened. All electrons are taken to have one mean free path λ, which isn't calculated. Correlations that make electrons heavier are left out."], "values": {"plasma_frequency_eV": 6.53, "rms_fermi_velocity_1e5_m_per_s": 10.1, "resistivity_times_mean_free_path_1e-16_ohm_m2": 12.2}, "structure": {"origin_choice": 2, "cell": {"a": 7.051}, "sites": [["Cu", "16c", 0, 0, 0], ["In", "8b", 0.375, 0.375, 0.375]], "relaxed_in": "r²SCAN", "starting_structure": "a calculated one from the Alexandria database"}, "ground_state": {"method": "r²SCAN", "program": "dft", "energy_above_hull_meV_per_atom": 3, "magnetic_order": "none"}, "notes_on_the_results": {"notes": ["On their own k-mesh, these sums have 0.24 states per eV and atom at the Fermi level."]}, "run_times": {"this_property": ["r²SCAN single point with band energies, 3 runs (6 atoms, 8×8×8 k-mesh): from 8 s (bands at 45 k-points) to 18 s (bands at 320 k-points) on 4 vCPUs (AMD EPYC), summing to 36 s.", "BoltzTraP2, band interpolation and Boltzmann transport, 2 runs (6 atoms, 3 bands): 8 s (45 irreducible k-points) and 9 s (84 irreducible k-points) on 4 vCPUs (AMD EPYC).", "Together these used 3.5 vCPU-minutes."]}}